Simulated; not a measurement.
{"material": "Pm-3m Sc₃InN(100) on Pm-3m ScPt(110)", "family": "joints between two conductors", "design": {"substrate": "ScPt", "film": "Sc3InN", "fit": 1}, "method": "One abrupt interface between two stoichiometric slabs in vacuum, at 0 K, with the film strained to the substrate. Each crystal was relaxed beforehand in r²SCAN+rVV10 in VASP. The learned potential PET-MAD ranked its faces and endings, and with D3 chose the arrangement, and but for a ferromagnet set the film's thinning and inner displacements and each slab's far face, which DFT holds as they are. r²SCAN+rVV10 in our DFT code (PAW, 480 eV, dipole correction) relaxed up to 6 Å on each side of the interface, and the same atoms of each slab alone, for up to three pairs of endings. The values are those of the pair with the highest work of separation less what its two cuts cost in the potential.", "check_against_measurements": {"summary": "The works were compared with published values for 30 pairs. The 6 pairs of solid elements, whose values rest on estimated surface energies, were 0.27 J/m² off (root mean square), but the 24 of a metal on a carbide, nitride or boride, mostly measured as liquid drops and then raised by 28% (the median by which the solid metals' calculated surface energies exceed their liquids' measured surface tensions), were 1.3 J/m² too high on average, and their differences hardly beat predicting none (1.15 against 1.26 J/m²). The work functions of 41 faces, nearly all of elements, were 0.31 eV off, and 0.11 eV too low on average. Works between other compounds, and the distance, are unchecked. About a fifth of the library was added after this comparison: most of its magnets, ordered alloys and semimetals, every crystal of over 24 atoms, and those with Pr, Nd or a noble gas.", "properties": {"work of separation": {"bar": "missed, with an error in a change of 1.18 J/m², against a bar of 0.45 and 1.44 for predicting no change", "least_change_taken_as_resolved": "1.45 J/m²"}, "contact potential": {"bar": "missed, with an error in a change of 0.41 eV, against a bar of 0.30 and 0.82 for predicting no change", "least_change_taken_as_resolved": "0.45 eV"}}}, "known_limit": "Where a line on other endings gives only their values, their warnings weren't printed. Such an ending may have a field, charge in its bands, next to no gap or rearranged atoms, as about half of those in a test of junctions did.", "warnings": ["Nothing tests whether the two crystals would react, or whether this interface could be grown. Other faces, endings or oxygen contents can give very different values."], "substrate": {"formula": "ScPt", "space_group": "Pm-3m", "lattice_lengths_A": [3.282, 3.282, 3.282], "face": "(110)", "cells_in_the_ending": 1, "outer_planes_before_relaxing": "ScPt, ScPt at 2.3 Å", "bare_work_function_eV": 3.69}, "film": {"formula": "Sc3InN", "space_group": "Pm-3m", "lattice_lengths_A": [4.453, 4.453, 4.453], "face": "(100)", "cells_in_the_ending": 1, "outer_planes_before_relaxing": "Sc₂N, ScIn at 2.2 Å", "bare_work_function_eV": 3.4}, "fit": "3 cells of Sc₃InN(100) on 4 of ScPt(110), with [011] along [001], in 60.9 Å² and 85 atoms; the film is strained by +4.2% and −1.7% in the plane and −0.6% along its normal", "values": {"work_of_separation_J_per_m2": 2.51, "shortest_distance_across_A": 2.38, "contact_potential_eV": -0.29}, "standard_errors": {}, "definitions": {"work_of_separation_J_per_m2": "The energy to part the interface into two relaxed slabs, with the film still strained.", "shortest_distance_across_A": "The shortest distance between an atom of the substrate and one of the film.", "contact_potential_eV": "The film's work function less the substrate's, on the bare faces that join."}, "search": ["the learned potential PET-MAD, with D3's dispersion, relaxed 32 placings of 2 pairs of endings, and has a work of separation of 2.75 J/m² for this one", "ScPt ends, before relaxing and in one cell of its face, in ScPt, ScPt at 2.3 Å", "Sc₃InN ends, before relaxing and in one cell of its face, in Sc₂N, ScIn at 2.2 Å"], "other_endings": ["in the same DFT with Sc₃InN ending in ScIn, Sc₂N at 2.2 Å, which ranks 0.34 J/m² behind: contact potential −0.07 eV and work of separation 2.17 J/m²"], "bonding": "shortest distance across 2.38 Å (N–Sc, the film's atom first); contacts within 1.17 times their covalent radii and 0.7 Å of both atoms' shortest: N–Sc 3.3 per nm² at 2.38 Å, Sc–Pt 9.8 per nm² at 2.64–2.93 Å, Sc–Sc 6.6 per nm² at 3.24–3.25 Å", "structure": {"cell_A": [[-6.564, 0.0, 0.0], [-3.282, -9.283, 0.0], [0.0, 0.0, 35.84]], "symbols": "Sc Pt Sc Pt Sc Pt Sc Pt Sc Pt Sc Pt Sc Pt Sc Pt Sc Pt Sc Pt Sc Pt Sc Pt Sc Pt Sc Pt Sc Pt Sc Pt Sc Pt Sc Pt Sc Pt Sc Pt Sc In Sc Sc N Sc In Sc Sc N Sc In Sc Sc N Sc In Sc Sc N Sc In Sc Sc N Sc In Sc Sc N Sc In Sc Sc N Sc In Sc Sc N Sc In Sc Sc N", "substrate_atoms": 40, "positions_from_the_learned_potential_A": [[-6.56, -4.65, 6.55], [-4.92, -2.33, 6.81], [-6.56, -2.33, 8.89], [-4.93, -4.65, 8.85], [-6.56, -4.64, 11.18], [-4.92, -2.32, 11.18], [-6.56, -2.33, 13.6], [-4.97, -4.61, 13.47], [-6.56, -4.86, 15.98], [-5.04, -2.33, 15.85], [-3.28, -4.65, 6.55], [-1.64, -2.33, 6.81], [-3.28, -2.33, 8.89], [-8.21, -4.65, 8.85], [-3.28, -4.64, 11.18], [-1.64, -2.32, 11.18], [-3.28, -2.32, 13.59], [-8.16, -4.61, 13.48], [-3.28, -4.72, 15.72], [-1.52, -2.32, 15.85], [-3.28, -0.01, 6.55], [-4.92, -6.97, 6.81], [-6.56, -6.97, 8.89], [-1.64, -0.01, 8.85], [-3.28, 0.0, 11.18], [-4.92, -6.96, 11.18], [-6.56, -6.97, 13.34], [-1.59, -0.03, 13.48], [-6.56, -9.21, 15.71], [-4.92, -6.96, 15.42], [-6.56, -0.01, 6.55], [-8.2, -6.97, 6.81], [-3.28, -6.97, 8.89], [-4.93, -0.01, 8.85], [0.0, 0.0, 11.18], [-8.21, -6.96, 11.18], [-3.28, -6.95, 13.34], [-4.97, -0.04, 13.48], [-3.28, -9.07, 15.98], [-8.2, -6.96, 15.42], [-3.28, -8.52, 29.29], [-6.56, -8.52, 29.19], [-8.2, -6.98, 27.14], [-4.92, -0.79, 27.14], [-3.28, -8.53, 27.14], [-3.28, -8.52, 24.94], [-6.56, -8.52, 24.9], [-8.2, -6.97, 22.74], [-4.92, -0.79, 22.74], [-3.28, -8.52, 22.74], [-3.28, -8.5, 20.46], [-6.56, -8.49, 20.5], [-8.2, -6.98, 18.05], [-4.86, -0.85, 18.32], [-3.28, -8.64, 18.25], [-3.28, -2.33, 29.29], [-6.56, -2.33, 29.19], [-1.64, -0.79, 27.14], [-1.64, -3.88, 27.14], [-3.28, -2.34, 27.14], [-3.28, -2.33, 24.94], [-6.56, -2.33, 24.9], [-1.64, -0.79, 22.74], [-1.64, -3.88, 22.74], [-3.28, -2.33, 22.74], [-3.28, -2.33, 20.63], [-6.56, -2.33, 20.57], [-1.69, -0.85, 18.32], [-1.7, -3.82, 18.34], [-3.28, -2.34, 18.58], [-6.56, -5.43, 29.29], [-3.28, -5.43, 29.19], [-4.92, -3.88, 27.14], [-4.92, -6.97, 27.14], [-6.56, -5.43, 27.14], [-6.56, -5.43, 24.94], [-3.28, -5.43, 24.9], [-4.92, -3.88, 22.74], [-4.92, -6.97, 22.74], [-6.56, -5.43, 22.74], [-6.56, -5.45, 20.46], [-3.28, -5.45, 20.51], [-4.87, -3.82, 18.34], [-4.92, -6.97, 18.05], [-6.57, -5.31, 18.26]], "relaxed_positions_A": [[-6.56, -4.65, 6.55], [-4.92, -2.33, 6.81], [-6.56, -2.33, 8.89], [-4.93, -4.65, 8.85], [-6.56, -4.64, 11.18], [-4.92, -2.32, 11.18], [-6.56, -2.32, 13.61], [-4.96, -4.61, 13.46], [-6.56, -4.83, 15.97], [-5.03, -2.33, 15.84], [-3.28, -4.65, 6.55], [-1.64, -2.33, 6.81], [-3.28, -2.33, 8.89], [-8.21, -4.65, 8.85], [-3.28, -4.64, 11.18], [-1.64, -2.32, 11.18], [-3.28, -2.32, 13.55], [-8.17, -4.61, 13.45], [-3.28, -4.71, 15.69], [-1.54, -2.31, 15.84], [-3.28, -0.01, 6.55], [-4.92, -6.97, 6.81], [-6.56, -6.97, 8.89], [-1.64, -0.01, 8.85], [-3.28, 0.0, 11.18], [-4.92, -6.96, 11.18], [-6.56, -6.96, 13.36], [-1.61, -0.03, 13.46], [-6.56, -9.21, 15.68], [-4.92, -6.96, 15.47], [-6.56, -0.01, 6.55], [-8.2, -6.97, 6.81], [-3.28, -6.97, 8.89], [-4.93, -0.01, 8.85], [0.0, 0.0, 11.18], [-8.21, -6.96, 11.18], [-3.28, -6.96, 13.36], [-4.96, -0.03, 13.46], [-3.28, -9.1, 15.97], [-8.21, -6.96, 15.47], [-3.28, -8.52, 29.33], [-6.56, -8.52, 29.24], [-8.2, -6.97, 27.18], [-4.92, -0.78, 27.18], [-3.28, -8.52, 27.18], [-3.28, -8.52, 24.98], [-6.56, -8.52, 24.94], [-8.2, -6.97, 22.78], [-4.92, -0.78, 22.78], [-3.28, -8.52, 22.78], [-3.28, -8.5, 20.51], [-6.56, -8.5, 20.55], [-8.2, -6.97, 18.11], [-4.88, -0.84, 18.35], [-3.28, -8.62, 18.3], [-3.28, -2.33, 29.33], [-6.56, -2.33, 29.24], [-1.64, -0.78, 27.18], [-1.64, -3.88, 27.18], [-3.28, -2.33, 27.18], [-3.28, -2.33, 24.98], [-6.56, -2.33, 24.94], [-1.64, -0.78, 22.78], [-1.64, -3.88, 22.78], [-3.28, -2.33, 22.78], [-3.28, -2.33, 20.65], [-6.56, -2.33, 20.59], [-1.68, -0.84, 18.36], [-1.68, -3.81, 18.36], [-3.28, -2.33, 18.59], [-6.56, -5.42, 29.33], [-3.28, -5.42, 29.24], [-4.92, -3.88, 27.18], [-4.92, -6.97, 27.18], [-6.56, -5.43, 27.18], [-6.56, -5.42, 24.98], [-3.28, -5.42, 24.94], [-4.92, -3.88, 22.78], [-4.92, -6.97, 22.78], [-6.56, -5.42, 22.78], [-6.56, -5.44, 20.51], [-3.28, -5.44, 20.55], [-4.88, -3.81, 18.36], [-4.92, -6.97, 18.11], [-6.56, -5.32, 18.3]], "largest_force_eV_per_A": 0.009}, "run_times": ["structure search with the learned potential PET-MAD and D3 (85 atoms): 116 s on 16 vCPUs (AMD EPYC).", "r²SCAN+rVV10 relaxation of a slab in our DFT code, 5 runs (40 to 85 atoms): 22 to 343 s each on 16 vCPUs (AMD EPYC, Intel Xeon).", "r²SCAN+rVV10 single point of a slab in our DFT code, 5 runs (40 to 85 atoms): 35 to 177 s each on 16 vCPUs (AMD EPYC, Intel Xeon)."]}